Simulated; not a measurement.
{"formula": "Mg3Sn2O7", "space_group": "Cmc2_1", "property": "spin–orbit splittings at the band edges", "method": {"name": "r²SCAN with spin–orbit coupling", "program": "dft", "known_error": "In our tests on 11 semiconductors with no atom heavier than tellurium, r²SCAN's split-off energies were typically 5% under the measured ones (in Carrier and Wei, arXiv:cond-mat/0403409), while its gaps are usually too narrow, and its spin splittings have had only one test against measurement (Sakano et al., arXiv:1205.3005)."}, "notes": ["The bands, and so the gap, were made self-consistent with spin–orbit coupling, with no atom moved.", "Coordinates of k are in the reciprocal axes of the conventional cell.", "The remaining notes are on the crystal's structure and ground state.", "The gap in r²SCAN is typically 20 to 30% too narrow, by our tests."], "values": {"r²SCAN_gap_without_the_coupling_eV": 3.28, "r²SCAN_gap_with_the_coupling_eV": 3.28, "valence_top_at": "near k = (1, 0.06, 0.19)", "conduction_bottom_at": "Γ", "valence_spin_splitting_meV": 3, "conduction_spin_splitting_meV": 0, "conduction_spin_splitting_coefficient_α_eV_Å": "under 0.05"}, "structure": {"cell": {"a": 18.393, "b": 5.312, "c": 5.421}, "sites": [["Mg", "4a", 0, 0.2394, 0], ["Mg", "8b", 0.2002, 0.2651, 0.0958], ["Sn", "8b", 0.1054, 0.2523, 0.5374], ["O", "4a", 0, 0.1225, 0.625], ["O", "8b", 0.077, 0.411, 0.2026], ["O", "8b", 0.1371, 0.0691, 0.8491], ["O", "8b", 0.2075, 0.3806, 0.4626]], "relaxed_in": "r²SCAN", "starting_structure": "a calculated one from the Alexandria database"}, "ground_state": {"method": "r²SCAN", "program": "dft", "energy_above_hull_meV_per_atom": 70, "magnetic_order": "none"}, "notes_on_the_results": {"notes": ["Without the coupling, neither edge is a threefold level that lies clear of the other bands, so no split-off energy is given.", "Spins at the valence edge: the band's two branches lie 3.4 meV apart. The edge is a valley away from the k-points at which time reversal makes them meet, so it has no linear coefficient.", "Spins at the conduction edge: the band's two branches lie within 1 meV of each other. Near Γ they have no splitting that is linear in k, or one with a coefficient under 0.05 eV Å."]}, "run_times": {"this_property": ["r²SCAN+SOC single point with band energies (24 atoms, 36 k-points, with a search for the band edges over many further k-points): 79 s on 16 vCPUs (AMD EPYC)."]}}